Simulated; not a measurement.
{"series": "Guests making the same hops into vacancies of amorphous TaC, in which only the guest changes", "guest": "Bi", "host": "amorphous TaC", "what": "One Bi atom on a site of Ta, hopping into a vacancy of that site's element beside it. A real glass needn't diffuse by vacancies, which can close up, above all when it's warm.", "method": "Plane-wave PAW DFT in our DFT code, in neutral cells at the host's own lattice, with a Gaussian smearing of 0.1 eV and no vibrational terms. r²SCAN relaxed the atoms to about 0.025 eV/Å, and ran climbing-image elastic bands to 0.06, at the one k-point (¼, ¼, ¼) and without the program's default test that a top has only one unstable direction. Its energies are single points with a search for lower electronic states, on a shifted 2×2×2 mesh, with a smooth cutoff centred on 510 eV, and are extrapolated to no smearing. PBEsol and RPBE have the same structures, scaled to the host's volume in that functional, with no relaxation or search of their own, so a very low barrier can come out negative. They start from r²SCAN's state, or for a foreign guest from V to Ni afresh, with a moment on it.", "search": "The learned potential PET-MAD-S 1.6 tried 24 random vacancies, each with up to three of its nearest like atoms. 20 stayed open at both ends of a hop with a barrier, and each took its easiest such hop. r²SCAN ran 12 of them for the host's own atom, and these are among those that it confirmed. So they aren't a fair sample of all its sites, and probably favour that atom over a guest. A guest starts from that atom's band. The potential also relaxed three bowed paths for it, and r²SCAN ran the lowest that went another way, if that was about as low. Other neighbours' hops, and the vacancy's way back round the guest, weren't tried.", "definitions": "The substitution energy is that of exchanging a host atom for the guest, with both elements as reservoirs. It and the binding count from any lower state to which the host relaxed once its atom was put back (host_settled_by_eV). A vacancy's formation energy is against its own element too. The binding is positive where the guest makes the vacancy cheaper to form. The barrier is the path's top over its start. The activation over the host's own atom is the guest's barrier, less that atom's on the same hop and less the binding. An element's reference is its crystal, relaxed in each functional: rhombohedral Bi; body-centred cubic Ta. A rate is (kT/h) exp(−barrier/kT), with that prefactor assumed, for a guest that is already at the start. It ignores the hop back, and so is no rate of diffusion. Neighbours lie within 0.45 Å of the sum of the two covalent radii. Charges and volumes are Bader's, and are null where the program warned of unstable basins at or beside the guest, and for Be, whose charges proved erratic. Moments are Hirshfeld's, and in a host that is otherwise no magnet a small one on the cell alone may be an artefact. atoms_near lists those within 3.6 Å of the guest, by their x, y and z from it in Å. band is at the one k-point, and gives each image's distance of the guest from its start in Å, and its energy in eV. Of the other bands, an unfinished one was usually stopped as too high, so its top is no saddle, and one to no well ends under 0.05 eV below its top. band's_warnings are the program's own codes. estimated_change_at_a_relaxed_volume_eV comes from the pressures and the bulk modulus, and isn't included in any value.", "lab_check": "This sort of host hasn't been checked. In metallic glasses, changes between guests in the main method's mean activation over the host's own atom missed those in measured activation energies of diffusion by 105% of their size.", "known_errors": "Sites differ, and one guest's barriers in one host scatter by a median 60% of their mean. A missed path leaves a barrier too high. Twice as many bowed paths from another seed moved 48 barriers by a mean of 0.000 eV (0.0% of their mean size). Going from the one k-point to the mesh moved 1309 barriers of voids and vacancies by a mean of 0.05 eV (5% of their mean size), and a 3×3×3 mesh then moved 16 voids' barriers by a mean of 0.02 eV (1% of their mean size). VASP's r²SCAN, on the same structures, differed from 23 barriers by a mean of 0.005 eV (0.5% of their mean size). The test of a top's order left 13 voids' barriers unchanged, 12 of them in metallic glasses. Three more, in trial cells of nitrides, gave no comparison, as the repeat found a lower start. No larger cell was tried.", "the_host": {"cells": "3 periodic cells with no surface, chosen from four or five for a low energy and no strong Bragg peak, though so small a cell can be partly ordered or demixed. Learned potentials quenched them from the melt (NEP89, under 1 GPa, at about 800 K/ps; PET-MAD-S 1.6 at about 400 K/ps). The learned PET-MAD-S 1.6 annealed each briefly and kept whichever of 440 or more local disturbances, swaps of unlike atoms among them, lowered it, and r²SCAN relaxed it to about zero stress. Such a glass can still settle further, and a deposited film can be more porous, less pure or crystalline.", "atoms_in_a_cell": {"C": 56, "Ta": 56}, "in_r²SCAN_without_spin": {"density_g_cm3": 13.17, "one_cell's_rough_bulk_modulus_GPa": 240, "states_at_the_Fermi_level_per_eV_and_atom": 0.29}}, "over_the_hops": {"on_Ta_sites": {"substitution_energy_eV": {"count": 4, "mean": {"r²SCAN": 5.17, "PBEsol": 4.92, "RPBE": 4.87}, "r²SCAN's_range": [4.23, 6.0], "r²SCAN's_standard_error": 0.39, "methods'_agreement_beyond_0.05_eV": {"on_each_member's_sign": {"agree": 4, "disagree": 0}, "on_each_pair's_order": {"agree": 6, "disagree": 0}}}, "activation_over_the_host's_own_atom_eV": {"count": 1, "mean": {"r²SCAN": -1.67, "PBEsol": -1.92, "RPBE": -1.73}, "methods'_agreement_beyond_0.05_eV": {"on_each_member's_sign": {"agree": 1, "disagree": 0}}}}}, "hops": [{"hop": 1, "cell": 1, "between_sites_of": "Ta", "no_barrier": "From both sites the guest relaxed to within 1 Å of one place, so it makes no hop between them.", "substitution_energy_eV": {"r²SCAN": 4.89, "PBEsol": 4.63, "RPBE": 4.59}, "barrier_of_the_host's_own_atom_eV": {"r²SCAN": 0.95, "PBEsol": 1.05, "RPBE": 0.99}, "in_r²SCAN": {"with_no_vacancy": {"distance_from_the_site_Å": 0.3, "neighbours": {"C": {"count": 4, "shortest_Å": 2.44, "mean_Å": 2.54}, "Ta": {"count": 9, "shortest_Å": 2.9, "mean_Å": 3.15}}, "charge_e": 0.5, "volume_Å³": 20.3, "moment_μB": 0.0}, "at_the_start": {"neighbours": {"C": {"count": 2, "shortest_Å": 2.19, "mean_Å": 2.36}, "Ta": {"count": 8, "shortest_Å": 3.03, "mean_Å": 3.34}}, "charge_e": 0.81, "volume_Å³": 21.8, "moment_μB": 0.0, "atoms_near": "C -1.22 0.18 1.81; C 0.94 2.17 -0.90; C -1.72 -1.38 -1.60; C 1.64 -0.92 2.01; Ta 0.03 -2.13 -2.16; Ta 1.14 -2.82 1.07; C 2.94 0.13 -1.33; Ta 1.46 1.13 -2.71; Ta -0.17 -1.04 3.16; Ta 0.32 3.20 0.89; Ta 3.25 -0.84 0.61; C -2.47 1.70 -1.70; Ta 2.97 1.88 0.14; C -0.16 -3.52 -0.51; Ta -1.69 0.20 -3.16; C 0.31 -0.52 -3.54"}}}, {"hop": 2, "cell": 2, "between_sites_of": "Ta", "doubts": ["Some of these results are doubtful; see the notes after them."], "substitution_energy_eV": {"r²SCAN": 6.0, "PBEsol": 5.72, "RPBE": 5.63}, "activation_over_the_host's_own_atom_eV": {"r²SCAN": -1.67, "PBEsol": -1.92, "RPBE": -1.73}, "barrier_of_the_host's_own_atom_eV": {"r²SCAN": 1.48, "PBEsol": 1.48, "RPBE": 1.42}, "vacancy's_formation_energy_with_no_guest_eV": {"r²SCAN": 2.58, "PBEsol": 2.63, "RPBE": 2.32}, "in_r²SCAN": {"with_no_vacancy": {"distance_from_the_site_Å": 0.2, "neighbours": {"C": {"count": 5, "shortest_Å": 2.44, "mean_Å": 2.49}, "Ta": {"count": 10, "shortest_Å": 2.91, "mean_Å": 3.18}}, "charge_e": 0.87, "volume_Å³": 17.8, "moment_μB": 0.0}, "at_the_start": {"neighbours": {"C": {"count": 4, "shortest_Å": 2.32, "mean_Å": 2.46}, "Ta": {"count": 8, "shortest_Å": 3.02, "mean_Å": 3.18}}, "charge_e": 0.98, "volume_Å³": 18.9, "moment_μB": 0.0}, "at_the_top": {"neighbours": {"C": {"count": 4, "shortest_Å": 2.31, "mean_Å": 2.51}, "Ta": {"count": 8, "shortest_Å": 3.03, "mean_Å": 3.19}}, "charge_e": 0.95, "volume_Å³": 19.5, "moment_μB": 0.0}, "moving_most_across_the_top": "the guest", "jump_Å": 2.14, "neighbours_left_behind": 10, "other_atoms_that_moved_over_1_Å": ["C 1.0"], "band": [[0.0, 0.0], [0.1, 0.27], [1.2, -0.09], [2.4, -0.2], [2.9, -0.36], [3.0, -1.78], [3.0, -0.58], [2.8, -0.62], [2.1, -0.03]], "band's_warnings": ["neb_end_point"], "moved_with_spin": false, "rise_in_the_cell's_pressure_from_start_to_top_GPa": -0.28, "estimated_change_at_a_relaxed_volume_eV": {"barrier": 0.0}}, "notes_on_the_results": {"doubts": ["Between its ends the band dips 1.8 eV below both, so the barrier isn't that of leaving the lowest state on the way.", "At the end, a host atom lies over 1 Å from its place in the hop of the host's own atom."]}}, {"hop": 3, "cell": 2, "between_sites_of": "Ta", "no_binding": "The pair falls from its start with hardly any barrier, so that is no resting place.", "doubts": ["Some of these results are doubtful; see the notes after them."], "substitution_energy_eV": {"r²SCAN": 5.56, "PBEsol": 5.2, "RPBE": 5.22}, "barrier_of_the_host's_own_atom_eV": {"r²SCAN": 1.49, "PBEsol": 1.47, "RPBE": 1.4}, "vacancy's_formation_energy_with_no_guest_eV": {"PBEsol": 3.8, "RPBE": 3.34}, "in_r²SCAN": {"with_no_vacancy": {"distance_from_the_site_Å": 0.3, "neighbours": {"C": {"count": 4, "shortest_Å": 2.37, "mean_Å": 2.46}, "Ta": {"count": 9, "shortest_Å": 2.84, "mean_Å": 3.23}}, "charge_e": 0.82, "volume_Å³": 18.8, "moment_μB": 0.0}, "at_the_start": {"neighbours": {"C": {"count": 2, "shortest_Å": 2.18, "mean_Å": 2.44}, "Ta": {"count": 6, "shortest_Å": 2.94, "mean_Å": 3.3}}, "charge_e": 1.0, "volume_Å³": 20.8, "moment_μB": 0.0}, "at_the_top": {"neighbours": {"C": {"count": 4, "shortest_Å": 2.14, "mean_Å": 2.34}, "Ta": {"count": 6, "shortest_Å": 3.13, "mean_Å": 3.32}}, "charge_e": 1.08, "volume_Å³": 21.1, "moment_μB": 0.0, "atoms_near": "C -0.66 0.61 -1.94; C -0.91 -2.07 0.27; C -0.79 0.92 2.11; C 2.03 -1.30 0.67; C -0.40 -0.27 2.81; Ta 0.66 2.72 1.39; Ta 2.95 0.52 1.05; Ta 0.94 -3.11 0.44; Ta 2.68 -1.27 -1.51; Ta -1.68 2.34 -1.84; C -0.99 3.41 0.07; C 0.49 2.32 -2.69"}, "moving_most_across_the_top": "C, 2.1 Å from the guest", "at_the_end": {"neighbours": {"C": {"count": 2, "shortest_Å": 2.21, "mean_Å": 2.26}, "Ta": {"count": 6, "shortest_Å": 3.08, "mean_Å": 3.25}}, "charge_e": 0.7, "volume_Å³": 23.5, "moment_μB": 0.0}, "jump_Å": 1.78, "neighbours_left_behind": 6, "other_atoms_that_moved_over_1_Å": ["C 2.0"], "band": [[0.0, 0.0], [0.0, -0.05], [0.1, -0.84], [0.3, -0.86], [1.5, -1.06], [1.7, -0.96], [1.6, 0.3], [1.8, 0.84], [1.9], [1.8, 1.17], [1.8, 1.04]], "band's_warnings": ["neb_end_point"], "other_bands'_tops_eV": ["1.66"], "moved_with_spin": false, "rise_in_the_cell's_pressure_from_start_to_top_GPa": 1.33, "estimated_change_at_a_relaxed_volume_eV": {"barrier": -0.07}}, "notes_on_the_results": {"doubts": ["Between its ends the band dips 1.1 eV below both, so the barrier isn't that of leaving the lowest state on the way.", "At the end, the guest lies over 1 Å from its place in the hop of the host's own atom."]}}, {"hop": 4, "cell": 3, "between_sites_of": "Ta", "no_barrier": "From both sites the guest relaxed to within 1 Å of one place, so it makes no hop between them.", "substitution_energy_eV": {"r²SCAN": 4.23, "PBEsol": 4.14, "RPBE": 4.05}, "barrier_of_the_host's_own_atom_eV": {"r²SCAN": 1.77, "PBEsol": 1.96, "RPBE": 1.72}, "vacancy's_formation_energy_with_no_guest_eV": {"r²SCAN": 3.44, "PBEsol": 4.07, "RPBE": 3.24}, "in_r²SCAN": {"with_no_vacancy": {"distance_from_the_site_Å": 0.5, "neighbours": {"C": {"count": 1, "shortest_Å": 2.63, "mean_Å": 2.63}, "Ta": {"count": 10, "shortest_Å": 2.97, "mean_Å": 3.22}}, "charge_e": -0.09, "volume_Å³": 23.7, "moment_μB": 0.0}, "at_the_start": {"neighbours": {"C": {"count": 1, "shortest_Å": 2.4, "mean_Å": 2.4}, "Ta": {"count": 8, "shortest_Å": 2.95, "mean_Å": 3.23}}, "charge_e": 0.2, "volume_Å³": 24.8, "moment_μB": 0.0}}}], "run_times": ["r²SCAN relaxations and elastic bands in our DFT code, for a hop into a vacancy, 4 runs (111 atoms): 25 to 54 s each on one H200.", "searches for lower electronic states, and single points in r²SCAN, PBEsol and RPBE, in our DFT code, 6 runs (111 to 112 atoms): 33 to 118 s each on one H200.", "a search for paths on the learned potential PET-MAD-S 1.6, 4 runs (111 atoms): 56 to 773 s each on 4 vCPUs (AMD EPYC).", "r²SCAN relaxations and elastic bands in our DFT code, for a hop into a vacancy, 4 runs (111 atoms): 19 to 115 s each on one H100.", "searches for lower electronic states, and single points in r²SCAN, PBEsol and RPBE, in our DFT code, 9 runs (111 to 112 atoms): 33 to 101 s each on one H100.", "r²SCAN relaxations in our DFT code, of a guest on the host's site, 4 runs (112 atoms): 208 to 234 s each on 8 vCPUs (AMD EPYC 9755).", "r²SCAN relaxation of an element's crystal in our DFT code, 2 runs (1 to 2 atoms): 11 to 18 s each on 8 vCPUs (AMD EPYC).", "PBEsol relaxation of an element's crystal in our DFT code, 2 runs (1 to 2 atoms): 8 to 12 s each on 8 vCPUs (AMD EPYC).", "RPBE relaxation of an element's crystal in our DFT code, 2 runs (1 to 2 atoms): 9 to 13 s each on 8 vCPUs (AMD EPYC)."]}